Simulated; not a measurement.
{"material": "amorphous SiO₂/largely crystalline HfO₂ with an oxide layer of 50% Ce and 50% Sr", "family": "dipole layers between amorphous silica and largely crystalline hafnia", "design": {"dopant": "Sr", "codopant": "Ce", "share": 50}, "added_cations_1e14_per_cm2": {"Ce": 3.63, "Sr": 3.63}, "method": "Learned potentials made this structure. NEP89 quenched the two films, and PET-MAD relaxed them, and then, with every mass set to 25 u, melted the middle of the stack at 5000 K, held it at 3200 K for 4.5 ps, cooled it to 1400 K in 9 ps and then to 100 K, and relaxed it. r²SCAN at 500 eV (PAW, Γ point, dipole correction) then relaxed it for up to 12 steps, towards 0.12 eV/Å. Atoms tagged 0 stayed where the potentials put them, and those tagged 2 moved as one body. The undoped stacks' and crystalline oxides' values were calculated beforehand in the DFT code, with the same PAW files. A threshold shift is the vacuum step of a blank, which is the same stack with a layer of HfO₂, less this stack's.", "check_against_measurements": "This method missed its check: for six elements, differences between mean shifts were 0.32 V off, where 0.25 was allowed and predicting no change gives 0.44. That supports a large change's direction, and not its size. The other quantities are unchecked. No measured shift was compared for Ce. Measured with Sr alone, in other stacks: the most negative of five caps of unknown dose (Kirsch et al., Applied Physics Letters, 2008), whose shifts were 0.25 to 0.6 V in size (Sivasubramani et al., VLSI Symposium 2007).", "limits": "There is no silicon channel, gate metal or fixed charge, and the layer was put at the interface by hand. The potentials have no explicit long-range electrostatics. PET-MAD's energies favour large dipoles more than r²SCAN's do, so it probably exaggerates differences between layers. The slab's free faces can set its gap. The melt's height is fixed by an assumed volume for each oxide, which the added thickness mostly repeats.", "note": "This is one small glass. Its step scatters from glass to glass by 0.6 to 1.2 V, depending on the layer, so only the mean of many is a prediction. A state's shares are as the DFT code divides it among the atoms, and another division would give other shares.", "zero_of_the_shifts": "The blank only adds HfO₂ to HfO₂, which should shift nothing, yet its vacuum step lies 0.26 ± 0.05 V from that of the stack with no layer, for an unknown cause. So the zero of these shifts is unsure by about that much, and those from the blank were mostly more negative than the measured ones.", "threshold_shift_of_all_cells_V": {"mean": -0.709, "standard_error": 0.071, "cells": 123, "mean_from_the_stack_with_no_layer": -0.44}, "r2SCAN": {"vacuum_step_hafnia_less_silica_eV": -1.091, "slab_gap_eV": 0.316, "highest_filled_state_shares": {"Si": 0.03, "O": 0.95, "Hf": 0.0, "Sr": 0.02, "Ce": 0.0}, "lowest_empty_state_shares": {"Si": 0.0, "O": 0.04, "Hf": 0.0, "Sr": 0.0, "Ce": 0.96}, "threshold_shift_V": 0.47, "largest_force_left_eV_per_angstrom": 0.123, "dopants": {"Ce": {"effective_coordination_number": 5.98, "oxygen_bond_angstrom": 2.279, "share_of_its_oxygens_on_Si": 0.43, "share_of_its_oxygens_on_Hf": 0.83}, "Sr": {"effective_coordination_number": 5.62, "oxygen_bond_angstrom": 2.589, "share_of_its_oxygens_on_Si": 0.79, "share_of_its_oxygens_on_Hf": 0.29}}, "Si_O_Si_bridges": 38, "oxygens_on_one_Si": 20, "O_O_bonds": 0}, "structure_from_the_learned_potentials": {"cell_angstrom": [10.5, 10.5, 30.0], "elements": "Si O O Si Si O O O O Si O O O Si O Si O Si O O O O Si O Si Si Si Si O O Si O O O Si Si Si Si O O O O Si O O O Si O O O O O O O O Si O O O O O O O O O Si O Si O Si O Si O O O Hf O O Hf O Hf Hf Hf O O Hf Hf O Hf O O O Hf O Hf O O O O O Hf Hf O O Hf O Hf O O O O O O Hf Hf O O Hf O O O O O Hf O Hf O O O Hf O Hf O O O Hf Hf O O Hf O O O O O Sr O Sr O O Sr O Ce Ce O O Ce Sr O Ce O O O O", "tags": "01111010111010101101110001110011001101001000010100111111110111100010000121221121212121122221121111212221221111211112212212112222221221121211212111111111111111111111", "positions_angstrom": [[6.169, 8.598, 8.789], [2.762, 0.785, 11.489], [9.552, 3.08, 10.202], [0.172, 8.527, 11.784], [8.149, 8.901, 13.614], [3.147, 6.063, 7.03], [7.67, 6.3, 18.696], [7.966, 6.501, 6.287], [5.589, 8.275, 10.283], [7.704, 3.862, 15.587], [7.289, 2.361, 11.775], [3.481, 0.656, 8.45], [9.126, 3.617, 16.375], [1.668, 5.991, 7.72], [1.827, 3.625, 20.951], [1.436, 3.488, 6.421], [6.136, 7.867, 16.098], [4.682, 7.748, 16.838], [7.749, 8.847, 8.98], [1.93, 8.895, 15.637], [5.016, 1.296, 10.466], [4.209, 9.33, 16.848], [9.06, 3.06, 6.767], [9.16, 4.525, 7.411], [2.323, 1.757, 8.637], [8.789, 2.045, 11.419], [3.007, 4.525, 12.618], [2.233, 6.879, 10.757], [2.502, 4.258, 5.408], [5.231, 5.897, 5.63], [8.786, 7.806, 9.795], [9.6, 8.769, 12.946], [0.892, 1.212, 9.159], [1.892, 6.64, 9.2], [5.655, 8.5, 11.882], [2.892, 9.65, 11.723], [6.396, 6.218, 6.774], [3.012, 10.085, 15.901], [6.425, 4.864, 7.711], [9.197, 1.808, 7.8], [1.491, 4.139, 12.833], [5.918, 7.503, 7.63], [6.14, 3.351, 7.134], [2.119, 2.193, 7.085], [5.834, 2.175, 8.204], [2.911, 2.797, 9.746], [3.899, 4.96, 6.057], [5.518, 7.102, 12.662], [10.445, 3.09, 5.826], [4.702, 3.563, 6.385], [8.337, 0.564, 17.184], [2.876, 8.387, 10.687], [0.878, 7.014, 11.71], [9.744, 2.209, 12.68], [4.399, 9.494, 12.339], [3.669, 2.055, 10.976], [3.877, 3.125, 12.153], [9.056, 0.774, 10.358], [7.493, 2.953, 6.252], [9.458, 8.929, 16.377], [6.942, 9.307, 12.551], [10.102, 8.734, 10.285], [3.137, 5.724, 11.465], [9.209, 6.753, 8.618], [0.376, 6.528, 6.8], [5.028, 0.92, 8.868], [8.358, 6.965, 11.082], [9.854, 1.72, 9.282], [5.696, 10.062, 8.368], [9.309, 6.097, 7.17], [1.32, 4.409, 7.781], [9.163, 10.497, 15.919], [7.28, 10.116, 22.774], [7.078, 5.181, 16.531], [2.026, 2.38, 24.54], [5.531, 3.752, 23.065], [0.124, 8.906, 18.884], [0.216, 0.953, 18.727], [3.782, 6.335, 24.168], [9.152, 0.986, 20.732], [2.03, 3.75, 23.067], [7.149, 7.652, 20.331], [9.03, 9.002, 23.067], [5.526, 8.665, 20.862], [5.533, 5.19, 24.591], [7.434, 2.41, 20.485], [0.398, 7.636, 20.455], [7.279, 7.59, 22.583], [0.282, 6.337, 24.168], [0.277, 7.589, 22.583], [9.03, 7.631, 24.54], [6.749, 2.579, 15.492], [8.89, 10.324, 19.068], [5.532, 10.44, 24.59], [3.238, 4.623, 16.022], [2.327, 0.585, 17.04], [9.103, 3.552, 20.947], [8.99, 8.523, 20.883], [2.027, 7.63, 24.542], [2.025, 8.814, 20.958], [2.029, 9.001, 23.069], [7.282, 6.336, 24.167], [3.775, 7.589, 22.584], [2.001, 1.138, 20.742], [0.28, 1.087, 24.165], [0.28, 10.114, 22.777], [0.228, 2.217, 20.446], [5.901, 6.038, 20.48], [1.93, 6.235, 20.69], [8.191, 10.26, 14.579], [0.276, 2.338, 22.581], [7.344, 3.663, 18.792], [3.63, 0.445, 14.725], [1.714, 4.802, 19.201], [7.967, 7.566, 16.913], [9.03, 10.44, 24.591], [3.774, 2.338, 22.581], [9.025, 4.823, 18.056], [0.282, 4.866, 22.778], [2.031, 10.439, 24.591], [5.039, 7.02, 18.247], [5.528, 2.382, 24.536], [1.896, 5.474, 17.257], [5.795, 5.02, 18.608], [2.033, 5.188, 24.592], [3.781, 1.088, 24.166], [9.027, 2.382, 24.536], [3.78, 4.865, 22.777], [5.528, 7.631, 24.539], [9.03, 3.752, 23.065], [10.461, 6.068, 19.175], [7.281, 1.088, 24.164], [3.78, 10.114, 22.777], [2.365, 2.854, 18.558], [7.629, 8.745, 18.567], [5.53, 9.002, 23.066], [3.608, 2.58, 20.315], [7.276, 2.341, 22.58], [5.54, 3.186, 20.834], [0.935, 2.168, 17.139], [9.031, 5.19, 24.591], [2.534, 7.975, 18.504], [7.281, 4.867, 22.775], [4.185, 0.976, 19.309], [7.698, 4.646, 14.131], [9.572, 4.934, 12.153], [3.821, 4.808, 19.506], [6.05, 1.344, 13.442], [3.86, 4.845, 14.003], [4.71, 4.032, 17.139], [1.287, 1.724, 13.643], [0.022, 3.53, 18.655], [3.878, 7.069, 20.38], [6.051, 6.128, 14.4], [7.092, 0.824, 19.406], [7.884, 7.551, 14.456], [0.939, 7.62, 17.073], [5.865, 1.231, 17.388], [1.397, 9.491, 12.373], [2.38, 10.246, 19.204], [10.463, 0.929, 15.699], [3.96, 6.669, 15.863], [1.941, 3.121, 15.705], [9.557, 6.348, 16.746]]}, "structure_after_r2SCAN": {"cell_angstrom": [10.5, 10.5, 30.0], "elements": "Si O O Si Si O O O O Si O O O Si O Si O Si O O O O Si O Si Si Si Si O O Si O O O Si Si Si Si O O O O Si O O O Si O O O O O O O O Si O O O O O O O O O Si O Si O Si O Si O O O Hf O O Hf O Hf Hf Hf O O Hf Hf O Hf O O O Hf O Hf O O O O O Hf Hf O O Hf O Hf O O O O O O Hf Hf O O Hf O O O O O Hf O Hf O O O Hf O Hf O O O Hf Hf O O Hf O O O O O Sr O Sr O O Sr O Ce Ce O O Ce Sr O Ce O O O O", "tags": "01111010111010101101110001110011001101001000010100111111110111100010000121221121212121122221121111212221221111211112212212112222221221121211212111111111111111111111", "positions_angstrom": [[6.169, 8.598, 8.789], [2.737, 0.901, 11.481], [9.536, 3.113, 10.128], [0.119, 8.595, 11.75], [8.016, 9.0, 13.441], [3.147, 6.063, 7.03], [7.133, 6.488, 18.433], [7.966, 6.501, 6.287], [5.492, 8.245, 10.223], [7.754, 3.954, 15.243], [7.2, 2.436, 11.614], [3.481, 0.656, 8.45], [9.097, 3.735, 16.168], [1.668, 5.991, 7.72], [1.314, 3.965, 20.689], [1.436, 3.488, 6.421], [5.733, 7.709, 15.898], [4.277, 7.895, 16.646], [7.749, 8.847, 8.98], [1.689, 9.262, 15.282], [4.989, 1.317, 10.462], [3.983, 9.522, 16.576], [9.06, 3.06, 6.767], [9.16, 4.525, 7.411], [2.323, 1.757, 8.637], [8.72, 2.137, 11.362], [2.989, 4.621, 12.524], [2.214, 6.978, 10.732], [2.502, 4.258, 5.408], [5.231, 5.897, 5.63], [8.784, 7.819, 9.775], [9.522, 8.8, 12.908], [0.892, 1.212, 9.159], [1.892, 6.64, 9.2], [5.531, 8.518, 11.806], [2.808, 9.756, 11.672], [6.396, 6.218, 6.774], [2.815, 10.374, 15.698], [6.425, 4.864, 7.711], [9.197, 1.808, 7.8], [1.478, 4.185, 12.618], [5.918, 7.503, 7.63], [6.14, 3.351, 7.134], [2.119, 2.193, 7.085], [5.834, 2.175, 8.204], [2.914, 2.844, 9.694], [3.899, 4.96, 6.057], [5.394, 7.135, 12.605], [10.445, 3.09, 5.826], [4.702, 3.563, 6.385], [7.964, 0.758, 16.874], [2.787, 8.512, 10.613], [0.874, 7.106, 11.708], [9.629, 2.394, 12.641], [4.306, 9.532, 12.298], [3.67, 2.145, 10.943], [3.928, 3.264, 12.067], [9.064, 0.808, 10.391], [7.493, 2.953, 6.252], [9.195, 9.166, 16.077], [6.857, 9.329, 12.325], [10.08, 8.771, 10.24], [3.158, 5.856, 11.428], [9.209, 6.753, 8.618], [0.376, 6.528, 6.8], [5.028, 0.92, 8.868], [8.356, 6.992, 11.061], [9.854, 1.72, 9.282], [5.696, 10.062, 8.368], [9.309, 6.097, 7.17], [1.32, 4.409, 7.781], [8.87, 10.73, 15.651], [6.774, 10.491, 22.484], [7.082, 5.251, 16.135], [1.52, 2.755, 24.249], [5.024, 4.127, 22.774], [-0.305, 9.147, 18.559], [-0.195, 1.242, 18.444], [3.276, 6.71, 23.877], [8.694, 1.276, 20.452], [1.524, 4.125, 22.776], [6.636, 7.991, 20.025], [8.523, 9.377, 22.777], [5.047, 9.04, 20.544], [5.026, 5.565, 24.3], [6.99, 2.639, 20.202], [-0.128, 7.958, 20.175], [6.772, 7.965, 22.292], [-0.224, 6.712, 23.877], [-0.229, 7.964, 22.292], [8.523, 8.006, 24.25], [6.701, 2.756, 15.147], [8.478, 10.574, 18.792], [5.025, 10.815, 24.299], [2.876, 4.884, 15.937], [2.012, 0.842, 16.779], [8.589, 3.855, 20.658], [8.476, 8.913, 20.567], [1.521, 8.005, 24.252], [1.505, 9.172, 20.658], [1.523, 9.376, 22.778], [6.775, 6.712, 23.876], [3.268, 7.964, 22.293], [1.547, 1.498, 20.467], [-0.226, 1.462, 23.874], [-0.226, 10.49, 22.486], [-0.244, 2.516, 20.19], [5.413, 6.4, 20.377], [1.438, 6.618, 20.401], [7.969, 10.444, 14.275], [-0.23, 2.713, 22.29], [6.926, 3.844, 18.495], [3.546, 0.771, 14.598], [1.184, 5.138, 18.99], [7.665, 7.811, 16.627], [8.524, 10.815, 24.3], [3.267, 2.713, 22.291], [8.575, 5.087, 17.876], [-0.225, 5.241, 22.487], [1.524, 10.814, 24.301], [4.604, 7.258, 18.109], [5.021, 2.757, 24.245], [1.384, 5.738, 17.053], [5.327, 5.198, 18.69], [1.526, 5.564, 24.302], [3.274, 1.463, 23.875], [8.521, 2.757, 24.246], [3.274, 5.24, 22.486], [5.021, 8.006, 24.248], [8.524, 4.127, 22.774], [9.859, 6.276, 19.112], [6.774, 1.463, 23.873], [3.273, 10.489, 22.487], [1.936, 3.221, 18.255], [7.238, 8.977, 18.235], [5.023, 9.377, 22.776], [3.104, 2.919, 20.006], [6.769, 2.716, 22.29], [5.104, 3.609, 20.386], [0.43, 2.55, 16.854], [8.525, 5.565, 24.3], [2.159, 8.342, 18.184], [6.775, 5.242, 22.484], [3.743, 1.339, 19.041], [7.783, 4.774, 13.813], [9.604, 4.981, 11.959], [3.301, 5.134, 19.312], [5.941, 1.383, 13.25], [3.723, 4.975, 13.963], [4.457, 4.389, 16.965], [1.194, 1.848, 13.526], [-0.425, 3.799, 18.473], [3.376, 7.443, 20.113], [5.975, 6.05, 14.255], [6.666, 1.054, 19.102], [7.632, 7.744, 14.38], [0.697, 7.934, 16.67], [5.508, 1.692, 17.098], [1.307, 9.616, 12.3], [1.917, 10.593, 18.91], [10.145, 1.183, 15.456], [3.295, 6.952, 15.772], [1.621, 3.39, 15.492], [9.255, 6.63, 16.647]]}, "run_times": ["melt and quench of 2 cells with the learned potential PET-MAD, 64 runs (164 atoms): 2,319 to 6,924 s each on 4 vCPUs (AMD EPYC, Intel Xeon).", "r²SCAN relaxation, 128 runs (164 atoms): 512 to 8,379 s each on 16 vCPUs (AMD EPYC, Intel Xeon).", "HSE06 single point, 4 runs (164 atoms): 915 to 1,430 s each on 16 vCPUs (Intel Xeon)."]}